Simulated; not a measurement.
{"formula": "K2AgIn3Se6", "space_group": "C2/c", "property": "the gap and the moments in HISS, a hybrid with two range separations", "method": {"name": "a middle-range hybrid, starting from the crystal as relaxed in r²SCAN+rVV10", "program": "dft", "run_in": "HISS", "in_general": "HISS has exact exchange only at middle range (Lucero et al., 2012). Spin–orbit coupling and zero-point motion are left out. Allowing for those, in our tests it usually beat HSE06 in main-group semiconductors above 1.5 eV (tetrahedral ones mostly within 0.3), copper and silver halides, and wide-gap ionic crystals, though there it stays too narrow. Narrower gaps were too wide, and transition-metal oxides' by up to 3 eV. The DFT code gives the levels and the moments, and our own scripts find the band edges among them.", "caveats": ["The authors of HISS fitted its three parameters partly to the band gaps of a small set of solids, and this crystal may have been among them."]}, "notes": ["The DFT code calculated the crystal as relaxed in r²SCAN+rVV10, with no atom moved, in HISS, which has exact exchange only at middle range, on PBE: at most 36%, where two electrons are 0.8 Å apart, and none where they meet or are far apart."], "structure": {"cell": {"a": 11.674, "b": 11.668, "c": 21.268, "beta": 98.1}, "sites": [["K", "8f", 0.07, 0.1775, 0.0837], ["K", "8f", 0.1545, 0.4504, 0.4163], ["Ag", "4e", 0, 0.0628, 0.25], ["Ag", "4e", 0, 0.5667, 0.25], ["In", "8f", 0.0355, 0.1845, 0.8901], ["In", "8f", 0.2132, 0.4364, 0.6107], ["In", "8f", 0.247, 0.186, 0.75], ["Se", "8f", 0.046, 0.3345, 0.5375], ["Se", "8f", 0.0995, 0.4258, 0.1743], ["Se", "8f", 0.118, 0.0531, 0.6736], ["Se", "8f", 0.1396, 0.2018, 0.3262], ["Se", "8f", 0.1565, 0.0363, 0.9628], ["Se", "8f", 0.1563, 0.317, 0.8267]], "relaxed_in": "r²SCAN+rVV10", "starting_structure": "a calculated one from the Materials Project"}, "values": {"band_gap_by_HISS_in_eV": 2.49, "excess_of_the_least_direct_gap_over_the_band_gap_by_HISS_in_eV": 0}, "notes_on_the_results": {"notes": ["Band gap (HISS): 2.49 eV, direct, at Γ. r²SCAN+rVV10's own gap is 1.58 eV, and direct."]}, "run_times": {"this_calculation": ["HISS single point (48 atoms, 4 k-points): 5.7 min on 32 vCPUs (AMD EPYC)."]}}